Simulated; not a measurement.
{"formula": "CaWF5", "space_group": "C2/c", "property": "surface energy and band edges", "of": {"face": "(1 1 -2)", "termination": "2 F, with F at 0.49 Å beneath it as cut"}, "method": {"name": "r²SCAN+U (U = 3 eV on W) on a slab, with HSE06 for the band edges that are marked so", "program": "dft", "known_error": "Magnets with a gap are untested, and on ten faces of other crystals ionisation energies were on average 0.8 eV too low in r²SCAN and 0.4 eV off in HSE06, and up to 1.7 and 1.1 too low. No slab in those tests had a U."}, "notes": ["The slab was started in the crystal's magnetic order, and no other was tried at the face.", "The band edges are the crystal's own, and leave out the face's states in the gap.", "The moments are sizes, for each element's outermost atoms, however deep those lie. Each is within a sphere whose radius is about 0.4 of its atom's shortest bond, so a change in that bond at the face changes the value by that alone.", "The cut breaks 6.0 Ca–F (2.30 to 2.47 Å) and 3.0 W–F (2.09 Å) bonds per nm², for the two new faces together.", "With a U, the d or f electrons at a face may have several states, and no other was sought.", "The slab is bare and stoichiometric. A learned potential (PET-OMat) chose its cut and starting positions, from which r²SCAN+U relaxed it, with its middle held. A reconstruction may have been missed.", "The values leave out spin–orbit coupling.", "The remaining notes are on the crystal's structure and ground state.", "The gap in r²SCAN+U may be too narrow, but a U on Mo or W can also open a gap in a crystal that is really a metal.", "The magnetic orders were compared without spin–orbit coupling, which is strong on W, and can change which is lowest.", "r²SCAN+U can choose the wrong magnetic order, or give one to a crystal that really has none."], "caution": "The crystal's structure or ground state is in some doubt; see the notes after the results.", "structure": {"cell": {"a": 9.248, "b": 6.797, "c": 7.78, "beta": 113.97}, "sites": [["Ca", "4e", 0, 0.4656, 0.25], ["W", "4a", 0, 0, 0], ["F", "4e", 0, 0.1133, 0.25], ["F", "8f", 0.0087, 0.3036, 0.9701], ["F", "8f", 0.2406, 0.0286, 0.627]], "relaxed_in": "r²SCAN+U (U = 3 eV on W)", "starting_structure": "a calculated one from the Alexandria database", "slab": {"atoms": 84, "thickness_A": 20.3, "surface_cell": {"a": 5.74, "b": 11.57, "gamma": 94.4}}}, "values": {"surface_energy_J_per_m2": 0.51, "ionisation_energy_eV": 5.85, "electron_affinity_eV": 2.34, "ionisation_energy_hse06_eV": 5.4, "electron_affinity_hse06_eV": 2.14, "gap_at_face_eV": 2.15, "filled_surface_states_above_valence_top_eV": 0.65, "empty_surface_states_below_conduction_bottom_eV": 0.72, "tensile_surface_stress_averaged_over_directions_N_per_m": 1.1, "outer_atoms_move_out_from_slab_middle_A": {"F": -0.07}, "moment_within_spheres_of_topmost_atoms_μB": {"W": 1.39}, "their_moment_within_spheres_in_the_crystal_μB": {"W": 1.46}}, "ground_state": {"method": "r²SCAN+U", "program": "dft", "energy_above_hull_meV_per_atom": 49, "magnetic_order": "antiferromagnetic"}, "notes_on_the_results": {"notes": ["The remaining notes are on the crystal's structure and ground state.", "The lowest calculated mixture of competing phases rests on the fitted energy of W, with which that metal's compounds are usually off by 0.1 eV for each of its atoms, and seldom by over 0.3. Alloys and other metal-rich compounds of W are left out in r²SCAN+U, and one of them might lower the mixture.", "In rougher runs, whose k-points may differ, another magnetic order lies only 2.2 meV per W above the one that is given, and has a gap in r²SCAN+U that is about 0.3 eV narrower."]}, "run_times": {"this_property": ["The learned potential PET-OMat, first guess at the structure, which DFT may not use (14 atoms): 10 s on 4 vCPUs (Intel Xeon).", "The learned potential PET-OMat, screening and relaxations of candidate slabs, 4 runs: from 95 s (at most 96 atoms, 1 face) to 12 min (at most 96 atoms, 15 faces) on 16 vCPUs (AMD EPYC), summing to 27 min.", "r²SCAN+U relaxation in a fixed cell, 9 runs (spin-polarised, cell with vacuum): from 86 s (84 atoms, 3 k-points, 11 steps) to 27 min (70 atoms, 35 k-points, 7 steps) on 16 vCPUs, summing to 53 min.", "r²SCAN+U single point, 21 runs (spin-polarised): from 6 s (14 atoms, 64 k-points) to 28 min (70 atoms, 70 k-points, cell with vacuum) on 16 vCPUs, summing to 96 min.", "r²SCAN+U single point with band energies, 3 runs (spin-polarised, cell with vacuum): from 5.1 min (126 atoms, 6 k-points, bands at 17 k-points) to 13 min (140 atoms, 6 k-points, bands at 17 k-points) on 16 vCPUs, summing to 24 min.", "r²SCAN+U single point with band energies, 2 runs (14 atoms, bands at 1 k-point, spin-polarised): 26 s (45 k-points) and 27 s (30 k-points) on 4 vCPUs (Intel Xeon).", "HSE06 single point, 6 runs (spin-polarised): from 24 s (14 atoms, 30 k-points) to 15 min (84 atoms, 4 k-points, cell with vacuum) on 16 vCPUs, summing to 44 min.", "PBEsol+U single point (14 atoms, 15 k-points, spin-polarised): 8 s on 4 vCPUs (AMD EPYC).", "Together these used 66 vCPU-hours.", "These runs were for 5 cuts of its faces together."]}}